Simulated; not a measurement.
{"formula": "Ca4Cu5P6", "space_group": "Cmcm", "property": "Bader charges", "method": {"name": "r²SCAN, with Bader's analysis of the density", "program": "our DFT code", "known_error": "In our tests on over 100 crystals, our DFT code's and VASP's mean charges of an element differed by 0.01 e in the median, and by about 0.3 e at most, in perchlorates, where our DFT code's match a calculation with all the electrons."}, "notes": ["Sites are numbered by element in the order of the structure's list, and are given only where an element's atoms differ by 0.05 e or more.", "A Bader charge is not an oxidation state: in a salt it's usually smaller, and in an alloy it also counts how the atoms share the space.", "Our own script averages the atoms' charges, and gives any maximum of the density on a bond between two like atoms of a non-metal or metalloid to those atoms.", "Electrons between the atoms, as in an electride, count as an atom's unless the density has a maximum there."], "values": {"mean_charges_e": {"Ca": 1.41, "Cu": 0.19, "P": -1.1}, "charges_of_unlike_sites_e": {"Cu1": 0.26, "Cu2": 0.3, "Cu3": 0.08, "Cu4": 0.17, "P1": -1.02, "P2": -1.14, "P3": -1.12, "P4": -1.1}, "mean_basin_volumes_Å3": {"Ca": 13.0, "Cu": 13.8, "P": 24.1}}, "structure": {"cell": {"a": 3.979, "b": 17.57, "c": 15.186}, "sites": [["Ca", "8f", 0, 0.017, 0.1211], ["Ca", "8f", 0, 0.1767, 0.5688], ["Cu", "4c", 0, 0.1455, 0.25], ["Cu", "4c", 0, 0.2956, 0.25], ["Cu", "4c", 0, 0.4396, 0.25], ["Cu", "8f", 0, 0.3539, 0.615], ["P", "4c", 0, 0.5694, 0.25], ["P", "4c", 0, 0.8782, 0.25], ["P", "8f", 0, 0.2155, 0.1215], ["P", "8f", 0, 0.4373, 0.0081]], "relaxed_in": "r²SCAN", "starting_structure": "a calculated one from the Alexandria database"}, "ground_state": {"method": "r²SCAN", "program": "our DFT code", "energy_above_hull_meV_per_atom": 50, "magnetic_order": "none"}, "run_times": {"this_property": ["Our DFT code, r²SCAN single point with Bader charges (30 atoms, 180 k-points): 66 s on 16 vCPUs (Intel Xeon)."]}}